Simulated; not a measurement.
{"formula": "C12H16N2O3", "space_group": "P-1", "property": "relaxed structure and formation energy", "method": {"name": "r²SCAN+rVV10", "program": "dft", "known_error": "On molecular and organic crystals with hydrogen in our tests, none with a Hubbard U, it put 14 formation energies 0.1 eV per atom below their measured enthalpies, and made volumes 5% too small, on average. Its competing phases and elements may have used any of our builds. Put on one zero, their energies agreed within 0.13 meV per atom in nine of ten, but about one magnetic run in fifty ended in another state."}, "notes": ["The hull is built from a list of measured and predicted phases of these elements, in the same method. Most of those were relaxed by a learned potential and then loosely by DFT, which in a few left the potential's cell as it was.", "The formation energy leaves out zero-point energy, which matters with so much hydrogen, and in our tests those of compounds rich in N–H bonds lay 0.06 to 0.19 eV per atom below their measured enthalpies.", "The cohesive energy is relative to free atoms, and not to free molecules.", "An organic compound can lie far above the hull and still keep, since its bonds change only over high barriers.", "The groups are judged by their atoms' distances, and leave out bonds to metals.", "A label such as C1 counts that element's sites, in the structure's order.", "The formation energy is relative to graphite, H₂ molecules, O₂ molecules and N₂ molecules.", "Our list of phases has no other structure of this formula, so none was compared.", "In a crystal of molecules, the gap in r²SCAN+rVV10 was typically 35 to 45% narrower than by G₀W₀ in our tests."], "structure": {"cell": {"a": 5.313, "b": 9.502, "c": 12.146, "alpha": 72.63, "beta": 79.25, "gamma": 76.16}, "sites": [["C", "2i", -0.0094, 0.2006, 0.0577], ["C", "2i", 0.0395, 0.2029, 0.941], ["C", "2i", 0.0495, 0.2771, 0.2284], ["C", "2i", 0.1228, 0.4039, 0.3649], ["C", "2i", 0.1079, 0.8033, 0.3323], ["C", "2i", 0.1224, 0.2784, 0.1018], ["C", "2i", 0.2198, 0.2838, 0.8667], ["C", "2i", 0.2528, 0.8808, 0.3866], ["C", "2i", 0.3042, 0.3578, 0.0277], ["C", "2i", 0.2906, 0.0334, 0.3082], ["C", "2i", 0.3526, 0.3607, 0.9105], ["C", "2i", 0.4548, 0.1072, 0.3542], ["H", "2i", 0.0656, 0.8578, 0.0916], ["H", "2i", 0.0625, 0.1191, 0.7039], ["H", "2i", 0.1529, 0.8605, 0.8848], ["H", "2i", 0.1462, 0.6569, 0.7588], ["H", "2i", 0.0413, 0.7074, 0.3959], ["H", "2i", 0.1478, 0.895, 0.4705], ["H", "2i", 0.2338, 0.7629, 0.2616], ["H", "2i", 0.242, 0.4679, 0.4886], ["H", "2i", 0.2546, 0.2887, 0.7749], ["H", "2i", 0.4081, 0.4168, 0.0623], ["H", "2i", 0.3434, 0.9524, 0.6434], ["H", "2i", 0.3801, 0.0238, 0.2206], ["H", "2i", 0.3676, 0.1202, 0.4407], ["H", "2i", 0.445, 0.8111, 0.4044], ["H", "2i", 0.4959, 0.4226, 0.8534], ["H", "2i", 0.4967, 0.394, 0.3941], ["O", "2i", 0.0367, 0.1288, 0.3001], ["O", "2i", 0.1157, 0.5536, 0.6114], ["O", "2i", 0.4726, 0.2542, 0.2763], ["N", "2i", 0.2185, 0.3432, 0.27], ["N", "2i", 0.3039, 0.4164, 0.4228]], "relaxed_in": "r²SCAN+rVV10", "before_relaxation": {"source": "a measured one from the Crystallography Open Database", "space_group": "P-1", "cell": {"a": 5.486, "b": 9.906, "c": 12.227, "alpha": 73.43, "beta": 77.44, "gamma": 78.58}, "sites": [["C", "2i", 0.0128, 0.2009, 0.0612], ["C", "2i", 0.0575, 0.2107, 0.9446], ["C", "2i", 0.0609, 0.2683, 0.2346], ["C", "2i", 0.125, 0.3973, 0.3688], ["C", "2i", 0.128, 0.8168, 0.327], ["C", "2i", 0.131, 0.2769, 0.1061], ["C", "2i", 0.2169, 0.2977, 0.8701], ["C", "2i", 0.2709, 0.8946, 0.3774], ["C", "2i", 0.2904, 0.363, 0.031], ["C", "2i", 0.3009, 0.0427, 0.3037], ["C", "2i", 0.3331, 0.373, 0.9132], ["C", "2i", 0.4552, 0.118, 0.3488], ["H", "2i", 0.0295, 0.8429, 0.0843], ["H", "2i", 0.0361, 0.1303, 0.6798], ["H", "2i", 0.099, 0.8616, 0.8873], ["H", "2i", 0.1048, 0.6785, 0.7549], ["H", "2i", 0.1137, 0.7232, 0.3765], ["H", "2i", 0.1808, 0.9004, 0.4528], ["H", "2i", 0.2189, 0.8093, 0.2517], ["H", "2i", 0.2449, 0.4674, 0.4817], ["H", "2i", 0.2497, 0.3058, 0.7883], ["H", "2i", 0.3744, 0.4177, 0.0608], ["H", "2i", 0.3767, 0.934, 0.6507], ["H", "2i", 0.3779, 0.0393, 0.2259], ["H", "2i", 0.3775, 0.1217, 0.4264], ["H", "2i", 0.4358, 0.8401, 0.3844], ["H", "2i", 0.4494, 0.4334, 0.8616], ["H", "2i", 0.472, 0.395, 0.3967], ["O", "2i", 0.053, 0.1247, 0.3023], ["O", "2i", 0.1039, 0.5641, 0.6077], ["O", "2i", 0.4685, 0.2611, 0.2763], ["N", "2i", 0.2204, 0.3371, 0.275], ["N", "2i", 0.2962, 0.4143, 0.4248]]}}, "values": {"formation_energy_eV_per_atom": -0.21, "energy_above_hull_meV_per_atom": 212, "cohesive_energy_eV_per_atom": 4.7, "band_gap_eV": 4.63, "gap_is_direct": false, "least_direct_gap_eV": 4.68, "density_g_per_cm3": 1.39, "volume_Å3_per_atom": 8.54, "magnetic_order": "none", "covalent_groups_of_non_metals_per_formula_unit": {"C12H16N2O3": 1}, "dimensions_of_bonding": 0, "is_polar": false, "nearest_neighbours_Å": {"H–N": 1.01, "C–H": 1.08, "C–O": 1.24, "C–N": 1.34, "C–C": 1.39, "O–N": 1.41}, "neighbours": {"C1, C2, C7, C9 and C11": "1 H at 1.08 to 1.09 Å and 2 C at 1.39 Å (C–C–C 120°)", "C3": "1 H at 1.09 Å, 1 O at 1.43 Å, 1 N at 1.44 Å and 1 C at 1.51 Å", "C4": "1 O at 1.24 Å and 2 N at 1.34 and 1.40 Å", "C5": "3 H at 1.09 Å and 1 C at 1.52 Å", "C6": "3 C (2 at 1.39 and 1 at 1.51 Å)", "C8": "2 H at 1.10 Å (106° apart) and 2 C at 1.51 and 1.52 Å (C–C–C 112°)", "C10": "1 H at 1.10 Å, 1 O at 1.44 Å and 2 C at 1.51 Å", "C12": "2 H at 1.09 and 1.10 Å (110° apart), 1 O at 1.45 Å and 1 C at 1.51 Å (O–C–C 110°)", "H1, H2, H3, H4, H5, H6, H7, H9, H10, H11, H12, H13, H14 and H15": "1 C at 1.08 to 1.10 Å", "H8": "1 N at 1.02 Å, facing 1 O at 1.85 Å (N–H···O 177°)", "H16": "1 N at 1.01 Å, facing 1 O at 2.22 Å (N–H···O 146°)", "O1": "2 C at 1.43 and 1.44 Å (112° apart)", "O2": "1 C at 1.24 Å", "O3": "1 N at 1.41 Å and 1 C at 1.45 Å (N–O–C 109°)", "N1": "2 C at 1.40 and 1.44 Å and 1 O at 1.41 Å", "N2": "2 H at 1.01 and 1.02 Å (120° apart) and 1 C at 1.34 Å"}, "lowest_mixture_of_other_formulas": [{"formula": "NH3·H2O", "space_group": "Pbca", "share_of_atoms": 0.424, "formation_energy_eV_per_atom": -0.675}, {"formula": "C", "share_of_atoms": 0.333}, {"formula": "CH4", "space_group": "I-43m", "share_of_atoms": 0.151, "formation_energy_eV_per_atom": -0.258, "structure_is_from": "the Materials Project"}, {"formula": "H2O", "space_group": "R-3", "share_of_atoms": 0.091, "formation_energy_eV_per_atom": -1.067, "structure_is_from": "the Materials Project"}], "energy_above_that_mixture_meV_per_atom": 212}, "measured": ["Measured at 298 K: a = 5.486 Å, b = 9.906 Å, c = 12.227 Å, α = 73.43°, β = 77.44° and γ = 78.58° (Elmeslouhi et al., Acta Crystallographica E, 2001; COD 2200117). The relaxed volume is 8.3% smaller. In the measured cell, the relaxed fractional coordinates put every atom but H within 0.19 Å of its measured place, and every H within 0.45 Å. A measured place of H is often rough, above all where it was found with X-rays, which hardly see H and put it too near the atom that it is bonded to."], "notes_on_the_results": {"notes": ["DFT reaches this structure both by itself and after a learned potential has taken the relaxation's first steps. No distortion of lower symmetry was looked for, except any that an order of spins or orbitals brings, so the crystal may be unstable against one.", "Its volume ends 8% smaller than in the measured structure from which it began. The calculation leaves out thermal and zero-point expansion.", "The strongest bonds, judged by their lengths, form separate C₁₂H₁₆O₃N₂ groups, and the shortest contact between those is H–O at 1.85 Å. Between atoms other than H it is O–N at 2.87 Å.", "No moments survive from a start with parallel spins.", "The band gap is indirect, from the zone-boundary point k = (0.5, 0, 0.5) to the zone-boundary point k = (0, 0.5, 0.5). The least direct gap lies at the zone-boundary point k = (0, 0.5, 0.5). Here k is in the reciprocal axes of the conventional cell."]}, "run_times": {"relaxation_and_ground_state": ["The learned potential PET-MAD, first guess at the structure, which DFT may not use (66 atoms): 56 s on 4 vCPUs (AMD EPYC).", "r²SCAN+rVV10 single point, 2 runs (66 atoms, 16 k-points, spin-polarised): 16 to 22 s each on 16 vCPUs (Intel Xeon).", "r²SCAN+rVV10 relaxation, 5 runs (66 atoms): from 8 s (12 k-points, 2 steps) to 48 s (16 k-points, 15 steps) on 16 vCPUs (Intel Xeon), summing to 2.2 min.", "r²SCAN+rVV10 single point with band energies, 2 runs (66 atoms, 24 k-points): 9 s (bands at 44 k-points) and 25 s (bands at 81 k-points) on 16 vCPUs.", "Together these used 58 vCPU-minutes."]}}